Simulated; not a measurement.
{"formula": "FeNbO4", "space_group": "C2/m", "property": "surface energy and band edges", "of": {"face": "(0 1 0)", "termination": "half a plane of FeNbO4, with FeNbO4 at 1.92 Å beneath it as cut"}, "method": {"name": "r²SCAN+U (U = 2.5 eV on Fe) on a slab, with HSE06 for the band edges that are marked so", "program": "dft", "known_error": "Magnets with a gap are untested, and on ten faces of other crystals ionisation energies were on average 0.8 eV too low in r²SCAN and 0.4 eV off in HSE06, and up to 1.7 and 1.1 too low. No slab in those tests had a U."}, "notes": ["The slab was started in the crystal's magnetic order, and no other was tried at the face.", "The band edges are the crystal's own, and leave out the face's states in the gap.", "The moments are sizes, for each element's outermost atoms, however deep those lie. Each is within a sphere whose radius is about 0.4 of its atom's shortest bond, so a change in that bond at the face changes the value by that alone.", "The cut leaves half of one plane on each side, and a face that ends in a whole plane can have very different values.", "The cut breaks 5.0 Fe–O (1.99 to 2.00 Å) and 5.0 Nb–O (1.98 Å) bonds per nm², for the two new faces together.", "With a U, the d or f electrons at a face may have several states, and no other was sought.", "The slab is bare and stoichiometric. A learned potential (PET-OMat) chose its cut and starting positions, from which r²SCAN+U relaxed it, with its middle held. A reconstruction may have been missed.", "The remaining notes are on the crystal's structure and ground state.", "In our tests on oxides, the gap in r²SCAN with a U missed measured ones by 0.5 eV on average, and was about as often too wide as too narrow.", "r²SCAN+U can choose the wrong magnetic order, or give one to a crystal that really has none."], "structure": {"cell": {"a": 12.549, "b": 3.838, "c": 6.694, "beta": 107.55}, "sites": [["Fe", "4i", 0.1985, 0, 0.3103], ["Nb", "4i", 0.1032, 0, 0.7279], ["O", "4i", 0.054, 0, 0.3657], ["O", "4i", 0.137, 0, 0.0091], ["O", "4i", 0.2568, 0, 0.6472], ["O", "4i", 0.3651, 0, 0.2988]], "relaxed_in": "r²SCAN+U (U = 2.5 eV on Fe)", "starting_structure": "a calculated one from the Materials Project", "slab": {"atoms": 216, "thickness_A": 17.3, "surface_cell": {"a": 6.69, "b": 23.95, "gamma": 92.1}}}, "values": {"surface_energy_J_per_m2": 0.93, "ionisation_energy_eV": 6.96, "electron_affinity_eV": 4.25, "ionisation_energy_hse06_eV": 7.68, "electron_affinity_hse06_eV": 3.99, "gap_at_face_eV": 2.46, "filled_surface_states_above_valence_top_eV": 0.11, "empty_surface_states_below_conduction_bottom_eV": 0.15, "tensile_surface_stress_averaged_over_directions_N_per_m": 1.9, "outer_atoms_move_out_from_slab_middle_A": {"O": {"least": -0.03, "greatest": 0.33}, "Nb": -0.08, "Fe": -0.07}, "moment_within_spheres_of_topmost_atoms_μB": {"Fe": 3.88}, "their_moment_within_spheres_in_the_crystal_μB": {"Fe": 3.93}}, "ground_state": {"method": "r²SCAN+U", "program": "dft", "energy_above_hull_meV_per_atom": 0, "magnetic_order": "antiferromagnetic"}, "notes_on_the_results": {"notes": ["Another cut of this face gives 0.92 J/m²."]}, "run_times": {"this_property": ["The learned potential PET-OMat, first guess at the structure, which DFT may not use (24 atoms): 9 s on 4 vCPUs (AMD EPYC).", "The learned potential PET-OMat, screening and relaxations of candidate slabs, 5 runs: from 11 s (at most 96 atoms) to 8.2 min (at most 96 atoms, 12 faces) on 16 vCPUs (AMD EPYC), summing to 17 min.", "r²SCAN+U relaxation in a fixed cell, 8 runs (spin-polarised, cell with vacuum): from 29 s (48 atoms, 9 k-points, 6 steps) to 8.8 min (216 atoms, 3 k-points, 6 steps) on 16 vCPUs, summing to 30 min.", "r²SCAN+U single point, 15 runs (spin-polarised): from 6 s (24 atoms, 48 k-points) to 5.5 min (216 atoms, 3 k-points, cell with vacuum) on 16 vCPUs, summing to 18 min.", "r²SCAN+U single point with band energies, 5 runs (spin-polarised): from 8 s (24 atoms, 24 k-points, bands at 1 k-point) to 4.7 min (216 atoms, 3 k-points, bands at 11 k-points, cell with vacuum) on 16 vCPUs, summing to 14 min.", "HSE06 single point with band energies (24 atoms, 24 k-points, bands at 4 k-points, spin-polarised): 64 s on 16 vCPUs (Intel Xeon).", "HSE06 single point, 4 runs (spin-polarised, cell with vacuum): from 56 s (48 atoms, 4 k-points) to 18 min (144 atoms, 2 k-points) on 16 vCPUs, summing to 34 min.", "Together these used 30 vCPU-hours.", "These runs were for 4 cuts of its faces together."]}}